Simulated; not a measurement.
{"material": "Mg on AlP(001)", "family": "semiconductors under one contact", "design": {"semiconductor": "AlP", "face": "(001)", "contact": "Mg"}, "name": "Mg on AlP(001)", "semiconductor": "AlP", "semiconductor_face": "(001)", "contact": "Mg", "contact_structure": "hcp", "contact_space_group": "P6_3/mmc", "spin": "none, so any magnetic order is left out", "terminating_element": null, "segregated_element": null, "method": "Periodic cells of alternating semiconductor and contact, each with two interfaces and its own orientation of the contact, which takes the strain. The learned potential PET-MAD chose each cell's endings and arrangement. Our DFT code then relaxed all but the semiconductor's middle in r²SCAN (PAW, 480 eV). A barrier joins r²SCAN's Fermi level to the bulk's HSE06 band edges through the electrostatic potential in that middle, with spin–orbit coupling in the valence edge. It and the interface energy are means of the cell's two interfaces. The interface energy is against the bulk semiconductor and the strained contact, whose strain energy is the learned potential's, at the chemical potentials given, which are in the middle of any range that is left free, and against the pure element for any added atoms. That with no reservoir has each cell at the potentials that favour it least, of those that the two crystals allow. A relaxation has settled once its forces are under 0.12 eV/Å and the next step promises under 0.03 eV, or once they are under 0.35 eV/Å and two steps have gained under 0.03 eV.", "check_against_measurements": {"summary": "The calculated electron barriers were compared with 84 published values, for cleanly laid metals and a few silicides on 16 semiconductors, and their difference between two semiconductors under one contact was 0.42 eV off (root mean square), or 0.38 eV without two partly finished cases. Diamond, SiC, GaN and ZnO were then set aside, as their barriers had been 0.6 to 1.2 eV off in separate checks of changing the contact, and on the other eleven it was 0.30 eV off, against 0.58 eV for predicting none, with barriers that were 0.16 eV too low on average, and nearly 0.4 eV on ZnS, ZnTe and CdTe. The difference between two contacts on one III–V crystal was worse than predicting none, and so was that between two nitrides or other such compounds on Si or Ge. On Ge, counting a later comparison, six of the seven contacts that were calculated under 0.35 eV measure 0.49 to 0.60. The ordered alloys, InAs, GaSb, AlSb, AlP, BP, BAs, BeTe, CdSe, the polar faces of CdS, compound contacts on any of these but Si and Ge, hole barriers, interface energies and the effect of changing the face are unchecked.", "properties": {"electron barrier": {"bar": "missed, with an error in a change of 0.42 eV, against a bar of 0.40 and 1.50 for predicting no change, once two partly finished cases are counted", "least_change_taken_as_resolved": "0.45 eV"}}, "failed": {"a barrier's change between two contacts on one III–V crystal": "an error in a change of 0.22 eV, against a bar of 0.40 and 0.17 for predicting no change", "a barrier's change between two nitrides or other such compounds on Si or Ge": "an error in a change of 0.36 eV, against a bar of 0.40 and 0.26 for predicting no change"}}, "notes": ["every interface is clean and at 0 K; the search lets the outer 3 to 4 Å of each crystal mix, which for a reactive metal can take up most or all of the contact, as that may be only 11 Å thick", "the search is short and can miss the lowest arrangement, and the barriers have no image lowering or band bending", "the k-mesh is shifted to leave out the zone's centre, so states at a band's very edge aren't sampled; a negative barrier means that the Fermi level lies in the band, and its size is rough", "VASP supplied the band edges' small steps from the k-mesh to the true extrema, and the spin–orbit shift"], "caution": "Some of these results are doubtful; see the notes after them.", "electron_barrier_eV": 0.67, "hole_barrier_eV": 1.59, "hse06_band_gap_eV": 2.26, "interface_energy_J_per_m2": 0.17, "interface_energy_with_no_reservoir_J_per_m2": 0.78, "values_are": "means over the cells", "cells_without_a_result": 0, "barrier_standard_error_eV": 0.1, "barrier_standard_error_is": "from the 0.14 eV by which such a contact's cells usually scatter", "chemical_potentials_against_the_elements_eV": {"Al": -0.75, "P": -0.75, "Mg": 0.0}, "cells": [{"contact_face": "(0001)", "contact_strains_percent": [3.2, -0.7], "area_angstrom2": 44.9, "formula": "Al24Mg28P29", "electron_barrier_eV": 0.6, "hole_barrier_eV": 1.66, "interface_energy_J_per_m2": 0.04, "k_mesh": [6, 4, 1], "largest_force_eV_per_angstrom": 0.037, "relaxation_settled": true, "thickest_mixed_layer_angstrom": 2.5, "contact_atoms": 28, "contact_atoms_over_3.6_angstrom_from_the_semiconductors": 14, "structure_from_the_learned_potential": {"lattice_angstrom": [[3.869, 3.869, 0.0], [-7.738, 3.869, 0.0], [-3.273, -0.207, 38.463]], "species": ["Mg", "Mg", "Mg", "Mg", "Mg", "P", "Mg", "Mg", "Mg", "Mg", "P", "P", "P", "Al", "Al", "Al", "P", "P", "P", "Al", "Al", "Al", "P", "P", "P", "Al", "Al", "Al", "P", "P", "P", "Al", "Al", "Al", "P", "P", "P", "Al", "Al", "Al", "P", "P", "P", "Al", "Al", "Al", "P", "P", "P", "Al", "Al", "Al", "P", "P", "P", "Al", "Al", "Al", "P", "P", "P", "Mg", "Mg", "Mg", "Mg", "P", "Mg", "Mg", "Mg", "Mg", "Mg", "Mg", "Mg", "Mg", "Mg", "Mg", "Mg", "Mg", "Mg", "Mg", "Mg"], "cartesian_positions_angstrom": [[0.436, 4.656, -14.896], [-2.505, 3.825, -14.645], [-0.332, 1.443, -14.66], [-4.85, 5.897, -14.571], [-5.603, 2.972, -14.537], [1.994, 3.869, -13.148], [-0.552, 3.867, -12.039], [-7.172, 3.858, -11.979], [-3.912, 3.862, -11.899], [1.934, 3.868, -10.629], [0.042, 5.751, -10.344], [-3.914, 5.84, -10.329], [0.007, 1.942, -10.318], [-1.933, 5.801, -8.995], [-1.933, 2.084, -8.858], [-5.805, 5.662, -8.845], [1.935, 3.874, -7.594], [-5.803, 3.788, -7.499], [-1.936, 3.949, -7.499], [-3.87, 3.869, -6.136], [-0.021, -0.005, -6.161], [0.023, 3.875, -6.162], [-3.869, 5.804, -4.788], [0.0, 1.935, -4.788], [0.0, 5.804, -4.788], [-1.935, 1.935, -3.42], [-1.935, 5.804, -3.42], [-5.804, 5.804, -3.42], [-1.935, 3.869, -2.052], [-5.804, 3.869, -2.052], [1.935, 3.869, -2.052], [0.0, 0.0, -0.684], [0.0, 3.869, -0.684], [-3.869, 3.869, -0.684], [0.0, 1.935, 0.684], [0.0, 5.804, 0.684], [-3.869, 5.804, 0.684], [-1.935, 5.804, 2.052], [1.935, 1.935, 2.052], [-1.935, 1.935, 2.052], [-5.804, 3.869, 3.42], [1.935, 3.869, 3.42], [-1.935, 3.869, 3.42], [0.0, 3.869, 4.788], [-3.869, 3.869, 4.788], [0.0, 0.0, 4.788], [-0.006, 5.812, 6.156], [-3.872, 5.803, 6.179], [0.006, 1.926, 6.156], [-1.934, 1.935, 7.5], [-1.928, 5.823, 7.54], [-5.814, 5.78, 7.543], [-1.852, 3.863, 8.873], [1.852, 3.875, 8.872], [-5.81, 3.864, 8.972], [-3.728, 3.871, 10.219], [3.72, 3.869, 10.231], [0.003, 3.866, 10.367], [-3.883, 5.8, 11.691], [-3.912, 1.979, 11.703], [0.054, 1.892, 11.722], [-5.803, 3.877, 12.008], [-1.93, 1.995, 13.267], [-1.945, 5.251, 13.352], [1.94, 2.496, 13.415], [-5.804, 3.799, 14.527], [-3.861, 2.984, 15.886], [-0.933, 3.705, 15.883], [2.081, 4.499, 16.009], [-3.302, 6.162, 16.084], [1.291, 1.558, 16.282], [2.718, 2.86, 18.659], [-5.793, 3.602, 18.708], [0.334, 5.136, 18.552], [-0.454, 2.058, 18.636], [-2.735, 4.373, 18.552], [0.152, 0.29, 21.257], [-4.511, 4.974, 21.176], [-2.16, 2.6, 21.167], [0.931, 3.382, 21.255], [-1.367, 5.724, 21.179]]}, "structure_relaxed_in_r2scan": {"lattice_angstrom": [[3.869, 3.869, 0.0], [-7.738, 3.869, 0.0], [-3.283, -0.263, 38.44]], "species": ["Mg", "Mg", "Mg", "Mg", "Mg", "P", "Mg", "Mg", "Mg", "Mg", "P", "P", "P", "Al", "Al", "Al", "P", "P", "P", "Al", "Al", "Al", "P", "P", "P", "Al", "Al", "Al", "P", "P", "P", "Al", "Al", "Al", "P", "P", "P", "Al", "Al", "Al", "P", "P", "P", "Al", "Al", "Al", "P", "P", "P", "Al", "Al", "Al", "P", "P", "P", "Al", "Al", "Al", "P", "P", "P", "Mg", "Mg", "Mg", "Mg", "P", "Mg", "Mg", "Mg", "Mg", "Mg", "Mg", "Mg", "Mg", "Mg", "Mg", "Mg", "Mg", "Mg", "Mg", "Mg"], "cartesian_positions_angstrom": [[0.458, 4.658, -14.919], [-2.495, 3.861, -14.639], [-0.338, 1.462, -14.674], [-4.866, 5.924, -14.61], [-5.606, 3.008, -14.567], [1.999, 3.872, -13.151], [-0.562, 3.861, -12.063], [-7.18, 3.838, -12.003], [-3.892, 3.855, -11.909], [1.924, 3.862, -10.637], [0.038, 5.745, -10.33], [-3.926, 5.83, -10.314], [0.004, 1.933, -10.318], [-1.938, 5.794, -8.997], [-1.932, 2.087, -8.868], [-5.817, 5.651, -8.851], [1.934, 3.872, -7.593], [-5.805, 3.781, -7.494], [-1.938, 3.946, -7.494], [-3.872, 3.868, -6.144], [-0.025, -0.007, -6.173], [0.023, 3.875, -6.173], [-3.869, 5.804, -4.788], [0.0, 1.935, -4.788], [0.0, 5.804, -4.788], [-1.935, 1.935, -3.42], [-1.935, 5.804, -3.42], [-5.804, 5.804, -3.42], [-1.935, 3.869, -2.052], [-5.804, 3.869, -2.052], [1.935, 3.869, -2.052], [0.0, 0.0, -0.684], [0.0, 3.869, -0.684], [-3.869, 3.869, -0.684], [0.0, 1.935, 0.684], [0.0, 5.804, 0.684], [-3.869, 5.804, 0.684], [-1.935, 5.804, 2.052], [1.935, 1.935, 2.052], [-1.935, 1.935, 2.052], [-5.804, 3.869, 3.42], [1.935, 3.869, 3.42], [-1.935, 3.869, 3.42], [0.0, 3.869, 4.788], [-3.869, 3.869, 4.788], [0.0, 0.0, 4.788], [-0.007, 5.813, 6.151], [-3.872, 5.804, 6.175], [0.004, 1.928, 6.151], [-1.937, 1.939, 7.504], [-1.928, 5.83, 7.546], [-5.817, 5.781, 7.547], [-1.852, 3.87, 8.864], [1.848, 3.877, 8.861], [-5.814, 3.871, 8.965], [-3.726, 3.882, 10.221], [3.708, 3.871, 10.236], [0.001, 3.872, 10.369], [-3.886, 5.806, 11.686], [-3.915, 1.993, 11.68], [0.051, 1.894, 11.706], [-5.806, 3.877, 12.017], [-1.939, 2.007, 13.265], [-1.941, 5.241, 13.362], [1.934, 2.494, 13.442], [-5.814, 3.784, 14.544], [-3.867, 2.999, 15.909], [-0.931, 3.709, 15.866], [2.108, 4.507, 15.999], [-3.298, 6.166, 16.118], [1.303, 1.556, 16.304], [2.73, 2.856, 18.667], [-5.803, 3.611, 18.715], [0.319, 5.134, 18.563], [-0.451, 2.051, 18.65], [-2.737, 4.376, 18.557], [0.167, 0.274, 21.232], [-4.511, 4.948, 21.152], [-2.137, 2.591, 21.127], [0.934, 3.373, 21.213], [-1.361, 5.709, 21.15]]}}, {"contact_face": "(0001)", "contact_strains_percent": [-0.7, -4.5], "area_angstrom2": 74.9, "formula": "Al39Mg58P46", "electron_barrier_eV": 0.73, "hole_barrier_eV": 1.53, "interface_energy_J_per_m2": 0.29, "rough_electron_barriers_at_the_semiconductors_upper_and_lower_faces_from_the_field_in_its_middle_eV": [0.86, 0.6], "depth_of_the_deepest_atom_whose_bonding_differs_from_the_bulks_angstrom": 3.9, "k_mesh": [6, 2, 1], "largest_force_eV_per_angstrom": 0.044, "relaxation_settled": true, "thickest_mixed_layer_angstrom": 2.0, "contact_atoms": 58, "contact_atoms_over_3.6_angstrom_from_the_semiconductors": 38, "structure_from_the_learned_potential": {"lattice_angstrom": [[3.869, 3.869, 0.0], [-11.608, 7.738, 0.0], [2.276, 0.412, 40.27]], "species": ["Mg", "Mg", "Mg", "Mg", "Mg", "Mg", "Mg", "Mg", "Mg", "P", "Mg", "Mg", "Mg", "P", "P", "P", "P", "Mg", "Mg", "Mg", "Al", "Al", "Al", "Al", "P", "P", "P", "P", "P", "Al", "Al", "Al", "Al", "Al", "P", "P", "P", "P", "P", "Al", "Al", "Al", "Al", "Al", "P", "P", "P", "P", "P", "Al", "Al", "Al", "Al", "Al", "P", "P", "P", "P", "P", "Al", "Al", "Al", "Al", "Al", "P", "P", "P", "P", "P", "Al", "Al", "Al", "Al", "Al", "P", "P", "P", "P", "P", "Al", "Al", "Al", "Al", "Al", "P", "P", "P", "P", "P", "Al", "Al", "Al", "Al", "Al", "P", "P", "P", "P", "P", "Mg", "Mg", "Mg", "Mg", "Mg", "Mg", "Mg", "P", "Mg", "Mg", "Mg", "Mg", "Mg", "Mg", "Mg", "Mg", "Mg", "Mg", "Mg", "Mg", "Mg", "Mg", "Mg", "Mg", "Mg", "Mg", "Mg", "Mg", "Mg", "Mg", "Mg", "Mg", "Mg", "Mg", "Mg", "Mg", "Mg", "Mg", "Mg", "Mg", "Mg", "Mg", "Mg", "Mg"], "cartesian_positions_angstrom": [[-3.935, 3.793, -13.846], [-3.084, 6.79, -13.777], [-8.163, 8.004, -13.358], [1.194, 2.492, -13.621], [-1.785, 1.69, -13.272], [-9.073, 5.056, -14.004], [-6.075, 5.903, -13.777], [-11.169, 7.19, -13.541], [-0.914, 4.698, -13.741], [-8.729, 9.93, -11.729], [-5.692, 3.975, -11.123], [-2.395, 3.934, -11.114], [-5.213, 7.828, -11.232], [-0.812, 1.865, -10.782], [-3.907, 5.858, -10.237], [-0.297, 5.823, -10.299], [-7.55, 5.917, -10.332], [1.003, 3.541, -10.478], [-11.51, 7.536, -9.654], [-8.063, 8.398, -9.781], [-5.772, 5.829, -8.741], [-2.049, 5.841, -8.736], [-2.208, 2.005, -8.843], [-5.596, 9.573, -8.836], [1.929, 3.809, -7.739], [-9.639, 7.79, -7.693], [-5.777, 7.726, -7.399], [-1.952, 3.885, -7.464], [-1.94, 7.76, -7.424], [-11.621, 7.75, -6.249], [-3.854, 7.737, -6.076], [-7.792, 7.744, -6.153], [0.071, 3.852, -6.196], [-3.862, 3.866, -6.097], [0.0, 1.935, -4.788], [-7.738, 5.804, -4.788], [-7.738, 9.673, -4.788], [0.0, 5.804, -4.788], [-3.869, 5.804, -4.788], [-5.804, 9.673, -3.42], [-1.935, 5.804, -3.42], [-5.804, 5.804, -3.42], [-9.673, 9.673, -3.42], [-1.935, 1.935, -3.42], [-9.673, 7.738, -2.052], [-5.804, 3.869, -2.052], [-5.804, 7.738, -2.052], [1.935, 3.869, -2.052], [-1.935, 3.869, -2.052], [-3.869, 7.738, -0.684], [0.0, 3.869, -0.684], [-3.869, 3.869, -0.684], [-7.738, 7.738, -0.684], [0.0, 0.0, -0.684], [-7.738, 5.804, 0.684], [0.0, 5.804, 0.684], [-3.869, 5.804, 0.684], [-7.738, 9.673, 0.684], [0.0, 1.935, 0.684], [-1.935, 5.804, 2.052], [-9.673, 9.673, 2.052], [-1.935, 1.935, 2.052], [-5.804, 5.804, 2.052], [-5.804, 9.673, 2.052], [-5.804, 3.869, 3.42], [1.935, 3.869, 3.42], [-1.935, 3.869, 3.42], [-5.804, 7.738, 3.42], [-9.673, 7.738, 3.42], [0.0, 3.869, 4.788], [-7.738, 7.738, 4.788], [0.0, 0.0, 4.788], [-3.869, 3.869, 4.788], [-3.869, 7.738, 4.788], [0.024, 5.809, 6.173], [-7.76, 9.67, 6.152], [-0.018, 1.942, 6.171], [-3.856, 5.8, 6.162], [-7.741, 5.799, 6.147], [-5.807, 5.792, 7.5], [-5.818, 9.668, 7.491], [-1.911, 5.798, 7.521], [1.917, 1.944, 7.531], [-1.927, 1.943, 7.586], [-5.829, 7.726, 8.854], [-9.716, 7.717, 8.865], [-1.95, 7.737, 8.901], [1.964, 3.852, 8.945], [-1.902, 3.918, 8.958], [-7.788, 7.72, 10.185], [-3.89, 3.939, 10.257], [-3.911, 7.748, 10.22], [0.059, 3.841, 10.348], [-7.708, 11.544, 10.341], [0.234, 5.908, 11.646], [-7.883, 5.795, 11.608], [0.075, 1.87, 11.703], [-4.146, 5.904, 11.75], [-7.718, 9.522, 11.717], [-1.876, 5.377, 12.592], [-6.368, 7.292, 12.887], [-5.896, 10.457, 13.116], [-1.761, 1.658, 13.326], [1.97, 2.104, 13.278], [-3.471, 7.956, 13.433], [-4.322, 3.988, 13.556], [-1.918, 3.9, 14.558], [-7.54, 8.94, 15.715], [-0.265, 5.445, 15.945], [-10.514, 8.091, 15.832], [-5.368, 6.849, 15.848], [-8.38, 5.947, 15.863], [1.985, 3.393, 16.053], [-2.316, 7.726, 16.12], [-1.022, 2.403, 16.326], [-3.316, 4.748, 16.404], [-9.317, 9.333, 18.624], [-6.33, 10.194, 18.502], [0.198, 3.8, 18.721], [-0.671, 0.725, 18.782], [-1.935, 5.974, 18.737], [-2.822, 2.928, 18.8], [-4.183, 8.073, 18.591], [-5.038, 5.112, 18.756], [-7.195, 7.209, 18.5], [-8.104, 10.582, 21.364], [-8.984, 7.584, 21.265], [1.406, 5.038, 21.355], [0.524, 2.011, 21.388], [-4.615, 3.342, 21.324], [-1.593, 4.205, 21.342], [-6.819, 5.482, 21.231], [-3.763, 6.356, 21.274], [-5.967, 8.462, 21.214], [-9.364, 9.385, 24.142], [-6.316, 10.244, 23.992], [0.144, 3.803, 23.937], [-0.712, 0.801, 24.06], [-2.031, 5.981, 23.896], [-2.883, 2.945, 23.895], [-4.222, 8.107, 23.836], [-5.039, 5.108, 23.821], [-7.206, 7.29, 23.91]]}, "structure_relaxed_in_r2scan": {"lattice_angstrom": [[3.869, 3.869, 0.0], [-11.608, 7.738, 0.0], [2.333, 0.403, 40.254]], "species": ["Mg", "Mg", "Mg", "Mg", "Mg", "Mg", "Mg", "Mg", "Mg", "P", "Mg", "Mg", "Mg", "P", "P", "P", "P", "Mg", "Mg", "Mg", "Al", "Al", "Al", "Al", "P", "P", "P", "P", "P", "Al", "Al", "Al", "Al", "Al", "P", "P", "P", "P", "P", "Al", "Al", "Al", "Al", "Al", "P", "P", "P", "P", "P", "Al", "Al", "Al", "Al", "Al", "P", "P", "P", "P", "P", "Al", "Al", "Al", "Al", "Al", "P", "P", "P", "P", "P", "Al", "Al", "Al", "Al", "Al", "P", "P", "P", "P", "P", "Al", "Al", "Al", "Al", "Al", "P", "P", "P", "P", "P", "Al", "Al", "Al", "Al", "Al", "P", "P", "P", "P", "P", "Mg", "Mg", "Mg", "Mg", "Mg", "Mg", "Mg", "P", "Mg", "Mg", "Mg", "Mg", "Mg", "Mg", "Mg", "Mg", "Mg", "Mg", "Mg", "Mg", "Mg", "Mg", "Mg", "Mg", "Mg", "Mg", "Mg", "Mg", "Mg", "Mg", "Mg", "Mg", "Mg", "Mg", "Mg", "Mg", "Mg", "Mg", "Mg", "Mg", "Mg", "Mg", "Mg", "Mg"], "cartesian_positions_angstrom": [[-3.943, 3.794, -13.858], [-3.095, 6.784, -13.779], [-8.194, 8.013, -13.405], [1.201, 2.498, -13.633], [-1.773, 1.676, -13.308], [-9.09, 5.052, -14.013], [-6.092, 5.895, -13.784], [-11.187, 7.203, -13.564], [-0.91, 4.702, -13.755], [-8.708, 9.921, -11.739], [-5.69, 3.975, -11.131], [-2.4, 3.924, -11.121], [-5.177, 7.839, -11.258], [-0.83, 1.863, -10.784], [-3.911, 5.852, -10.228], [-0.302, 5.819, -10.269], [-7.573, 5.926, -10.297], [1.012, 3.543, -10.525], [-11.513, 7.53, -9.69], [-8.067, 8.401, -9.778], [-5.782, 5.834, -8.747], [-2.061, 5.842, -8.733], [-2.209, 2.001, -8.845], [-5.628, 9.57, -8.82], [1.929, 3.809, -7.734], [-9.645, 7.788, -7.681], [-5.776, 7.717, -7.383], [-1.952, 3.883, -7.462], [-1.943, 7.766, -7.424], [-11.622, 7.753, -6.258], [-3.857, 7.739, -6.078], [-7.796, 7.745, -6.157], [0.073, 3.851, -6.203], [-3.863, 3.868, -6.104], [0.0, 1.935, -4.788], [-7.738, 5.804, -4.788], [-7.738, 9.673, -4.788], [0.0, 5.804, -4.788], [-3.869, 5.804, -4.788], [-5.804, 9.673, -3.42], [-1.935, 5.804, -3.42], [-5.804, 5.804, -3.42], [-9.673, 9.673, -3.42], [-1.935, 1.935, -3.42], [-9.673, 7.738, -2.052], [-5.804, 3.869, -2.052], [-5.804, 7.738, -2.052], [1.935, 3.869, -2.052], [-1.935, 3.869, -2.052], [-3.869, 7.738, -0.684], [0.0, 3.869, -0.684], [-3.869, 3.869, -0.684], [-7.738, 7.738, -0.684], [0.0, 0.0, -0.684], [-7.738, 5.804, 0.684], [0.0, 5.804, 0.684], [-3.869, 5.804, 0.684], [-7.738, 9.673, 0.684], [0.0, 1.935, 0.684], [-1.935, 5.804, 2.052], [-9.673, 9.673, 2.052], [-1.935, 1.935, 2.052], [-5.804, 5.804, 2.052], [-5.804, 9.673, 2.052], [-5.804, 3.869, 3.42], [1.935, 3.869, 3.42], [-1.935, 3.869, 3.42], [-5.804, 7.738, 3.42], [-9.673, 7.738, 3.42], [0.0, 3.869, 4.788], [-7.738, 7.738, 4.788], [0.0, 0.0, 4.788], [-3.869, 3.869, 4.788], [-3.869, 7.738, 4.788], [0.023, 5.807, 6.166], [-7.76, 9.67, 6.15], [-0.017, 1.94, 6.165], [-3.86, 5.801, 6.158], [-7.746, 5.8, 6.144], [-5.812, 5.796, 7.507], [-5.82, 9.67, 7.503], [-1.914, 5.796, 7.526], [1.915, 1.945, 7.54], [-1.929, 1.935, 7.588], [-5.832, 7.728, 8.859], [-9.72, 7.721, 8.866], [-1.951, 7.739, 8.89], [1.956, 3.851, 8.943], [-1.91, 3.908, 8.938], [-7.794, 7.735, 10.201], [-3.887, 3.931, 10.251], [-3.906, 7.745, 10.223], [0.036, 3.837, 10.347], [-7.715, 11.546, 10.355], [0.196, 5.896, 11.611], [-7.881, 5.8, 11.596], [0.06, 1.873, 11.69], [-4.144, 5.892, 11.727], [-7.724, 9.535, 11.722], [-1.892, 5.436, 12.665], [-6.369, 7.264, 12.902], [-5.883, 10.393, 13.159], [-1.807, 1.647, 13.283], [1.953, 2.069, 13.28], [-3.52, 7.98, 13.442], [-4.353, 4.029, 13.57], [-1.971, 3.857, 14.545], [-7.538, 8.936, 15.737], [-0.28, 5.444, 15.898], [-10.512, 8.088, 15.861], [-5.374, 6.826, 15.856], [-8.379, 5.944, 15.907], [1.983, 3.401, 16.056], [-2.31, 7.719, 16.114], [-1.005, 2.417, 16.315], [-3.3, 4.755, 16.418], [-9.314, 9.36, 18.652], [-6.328, 10.213, 18.536], [0.21, 3.82, 18.712], [-0.668, 0.751, 18.782], [-1.928, 5.971, 18.745], [-2.81, 2.942, 18.8], [-4.171, 8.061, 18.586], [-5.032, 5.105, 18.747], [-7.186, 7.216, 18.516], [-8.095, 10.6, 21.375], [-8.968, 7.61, 21.28], [1.429, 5.046, 21.34], [0.54, 2.026, 21.367], [-4.603, 3.345, 21.312], [-1.577, 4.207, 21.344], [-6.815, 5.494, 21.231], [-3.749, 6.357, 21.255], [-5.963, 8.47, 21.22], [-9.349, 9.382, 24.136], [-6.301, 10.232, 23.972], [0.174, 3.797, 23.897], [-0.684, 0.808, 24.02], [-2.018, 5.972, 23.885], [-2.858, 2.939, 23.878], [-4.206, 8.092, 23.816], [-5.011, 5.101, 23.8], [-7.186, 7.283, 23.889]]}}], "notes_on_the_results": {"notes": ["in cells 1 and 2 the two interfaces together are rich in the semiconductor's anions, as the search could choose among a face's endings and add atoms; a real contact with fewer to draw on could have another barrier", "in all of its cells the two crystals have mixed, so the interface isn't abrupt: the barrier there is that of the mixed layer found, and not of the contact's own crystal and face, and the interface energy includes the heat of that reaction, as far as this thin cell and short search let it go", "the search could add or remove atoms at the chemical potentials given, as if from a reservoir, and the interface energy includes what that gained; had the two crystals been their only source, with pure elements left over, the same cells would give 0.78 J/m², or less if those elements reacted in turn"]}, "run_times": ["structure search with the learned potential PET-MAD, 2 runs (81 to 143 atoms): 386 to 687 s each on 16 vCPUs (AMD EPYC, Intel Xeon).", "r²SCAN relaxation in our DFT code, 2 runs (81 to 143 atoms): 73 to 159 s each on 16 vCPUs (AMD EPYC, Intel Xeon).", "r²SCAN single point in our DFT code (81 atoms): 264 s on 16 vCPUs (Intel Xeon).", "r²SCAN single point in our DFT code (143 atoms): 116 s on 16 vCPUs (AMD EPYC)."]}